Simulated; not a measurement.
{"formula": "EuCdGeSe4", "space_group": "Ama2", "property": "relaxed structure and ground state", "method": {"name": "r²SCAN+rVV10", "program": "dft", "in_general": "The crystal is relaxed with density functional theory in a plane-wave PAW code, using r²SCAN+rVV10, with spin. That is r²SCAN, a meta-GGA functional, with the nonlocal rVV10 term for dispersion forces. DFT starts from a learned potential's guess (PET-MAD or PET-OMat) where that lies near the starting structure, and from the starting structure too where the guess goes far. A few collinear magnetic orders are tried wherever a moment survives, and the relaxation keeps the starting symmetry unless such an order lowers it. All this is at 0 K, for perfectly ordered crystals, without zero-point energy, spin–orbit coupling or a Hubbard U.", "caveats": ["r²SCAN can make the volume of a compound of divalent Eu 5% too small. It also binds trivalent Eu too weakly, by about 0.6 eV for each Eu atom beyond its usual error, in our test against measurement."]}, "notes": ["r²SCAN can make the volume of a compound of divalent Eu 5% too small. It also binds trivalent Eu too weakly, by about 0.6 eV for each Eu atom beyond its usual error, in our test against measurement."], "caution": "Some of these results are doubtful; see the notes after them.", "values": {"volume_Å3_per_atom": 26.77, "density_g_per_cm3": 5.78, "formation_energy_eV_per_atom": -1.032, "cohesive_energy_eV_per_atom": 3.69, "band_gap_eV": 0.16, "least_direct_gap_eV": 0.16, "magnetic_order": "antiferromagnetic", "net_spin_moment_μB_per_formula_unit": 0.0, "largest_atomic_spin_moment_μB": 6.85}, "structure": {"cell": {"a": 10.652, "b": 10.514, "c": 6.694}, "sites": [["Eu", "4a", 0, 0, 0], ["Cd", "4b", 0.25, 0.1705, 0.4407], ["Ge", "4b", 0.25, 0.282, 0.9879], ["Se", "4b", 0.25, 0.0869, 0.8042], ["Se", "4b", 0.25, 0.4388, 0.74], ["Se", "8c", 0.0714, 0.2711, 0.2011]], "relaxed_in": "r²SCAN+rVV10", "starting_structure": "a measured one from the Crystallography Open Database", "before_relaxation": {"space_group": "Ama2", "cell": {"a": 10.752, "b": 10.627, "c": 6.674}, "sites": [["Eu", "4a", 0, 0, 0], ["Cd", "4b", 0.25, 0.1682, 0.4393], ["Ge", "4b", 0.25, 0.2798, 0.9868], ["Se", "4b", 0.25, 0.0885, 0.8016], ["Se", "4b", 0.25, 0.4365, 0.7431], ["Se", "8c", 0.0749, 0.2696, 0.2008]]}}, "measured": ["The calculation began from the structure of COD 7701945 (Xing et al., Dalton Transactions, 2019, doi:10.1039/C9DT03755A)."], "notes_on_the_results": {"notes": ["Relaxed EuCdGeSe₄: space group Ama2, 14 atoms in the primitive cell, 26.77 Å³ per atom, 5.78 g/cm³", "Neighbours: Eu has 8 Se at 3.11 to 3.24 Å. Cd has 5 Se (4 at 2.59 to 2.78 and 1 at 3.46 Å) and 1 Ge at 3.25 Å [2 more Se at 3.89 Å]. Ge has 4 Se (1 at 2.34, 2 at 2.38 and 1 at 2.39 Å) [GeSe₄ tetrahedron, angles 104 to 117°]. Se1 has 1 Ge at 2.39 Å, 1 Cd at 2.59 Å (Ge–Se–Cd 101°) and 2 Eu at 3.11 Å. Se2 has 1 Ge at 2.34 Å, 2 Cd at 2.78 and 3.46 Å and 2 Eu at 3.18 Å. Se3 has 1 Ge at 2.38 Å, 1 Cd at 2.70 Å (Ge–Se–Cd 79°) and 2 Eu at 3.22 and 3.24 Å. The shortest Eu–Ge distance is 3.99 Å.", "Formation energy: −1.032 eV per atom, from distorted bcc Eu (space group Cmme, antiferromagnetic in r²SCAN+rVV10), hcp Cd (space group P6_3/mmc), Ge (space group Fd-3m) and trigonal Se (space group P3_121).", "Magnetism: antiferromagnetic, with no net moment. Spins are opposed in half of the Eu–Eu pairs at 5.33 Å and in all at 6.23 Å. The spins form (120) layers 2.4 Å apart, two up and two down. The pairs that Se bridges at over 140° are Eu–Se–Eu at 6.23 Å (149°), all opposed. The moments within atomic spheres, whose radii are about 0.4 of each atom's shortest bond and so grow with it, are Eu ±6.85 μB.", "This is the lowest state found from nine collinear starts. On the structure relaxed from parallel spins, rougher runs with fewer k-points give the states these energies in meV per Eu, by the share of Eu–Eu pairs that are opposed: this order (half at 5.33 Å and all at 6.23 Å), −2.4; none at 5.33 Å and all at 6.23 Å, −2.3; all at 5.33 Å and all at 6.23 Å, −2.3; all at 5.33 Å and half at 6.23 Å, −2.3; parallel, 0. With the full k-points, and relaxed only where that promised a gain, this state lies 2.3 meV per Eu below parallel spins. Relaxing this order promised next to no gain, so its structure is the one to which the parallel start relaxed. The list leaves out further states, from −2.1 up.", "Band gap (r²SCAN+rVV10): 0.16 eV, direct. That is in the zone of the magnetic cell, which is twice as large as the crystal's primitive cell and folds its bands. But r²SCAN puts europium's filled 4f states too high, so the real gap may be much wider."], "on_the_method": {"caveats": ["Band gap (r²SCAN+rVV10): 0.16 eV, direct. That is in the zone of the magnetic cell, which is twice as large as the crystal's primitive cell and folds its bands. But r²SCAN puts europium's filled 4f states too high, so the real gap may be much wider."]}}, "run_times": {"this_calculation": ["The learned potential PET-OMat, first guess at the structure, which DFT may not use (14 atoms): 11 s on 4 vCPUs (AMD EPYC).", "r²SCAN+rVV10 single point (14 atoms, 32 k-points, spin-polarised): 32 s on 4 vCPUs (AMD EPYC).", "r²SCAN+rVV10 single point, 16 runs (spin-polarised): from 12 s (14 atoms, 96 k-points, light settings) to 2.0 min (28 atoms, 128 k-points) on 16 vCPUs, summing to 8.9 min.", "r²SCAN+rVV10 relaxation (14 atoms, 108 k-points, spin-polarised, 5 steps): 71 s on 16 vCPUs (Intel Xeon).", "r²SCAN+rVV10 single point with band energies, 2 runs (28 atoms, 128 k-points, spin-polarised): 1.7 min (bands at 5 k-points) and 3.6 min (bands at 71 k-points) on 16 vCPUs (Intel Xeon).", "Together these used 4.2 vCPU-hours."]}}